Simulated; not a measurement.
{"formula": "BaRu2O8", "space_group": "C2/m", "property": "effective masses", "method": {"name": "HSE06 without spin–orbit coupling or phonons, as the bare bands' conductivity masses, averaged over each edge's carriers at 300 K", "program": "dft"}, "notes": ["Coordinates of k are in the reciprocal axes of the conventional cell.", "The remaining notes are on the crystal's structure and ground state.", "Without a U, r²SCAN can turn an insulating oxide or halide with moments into a metal.", "r²SCAN can give a metal moments that are too large, or that the real one lacks, and can choose the wrong order."], "caution": "Some of these results are doubtful; see the notes after them.", "values": {"electron_mass_mₑ": 2.9, "electron_mass_in_the_lightest_direction_mₑ": 1.5, "electron_mass_in_the_heaviest_direction_mₑ": 16, "electron_density_of_states_mass_mₑ": 3.2, "effective_density_of_conduction_states_at_300_K_per_cm3": 1.4e+20, "hole_mass_mₑ": 3.9, "hole_mass_in_the_lightest_direction_mₑ": 2.2, "hole_mass_in_the_heaviest_direction_mₑ": 50, "hole_density_of_states_mass_mₑ": 4.6, "effective_density_of_valence_states_at_300_K_per_cm3": 2.5e+20}, "structure": {"cell": {"a": 10.804, "b": 5.318, "c": 6.738, "beta": 111.57}, "sites": [["Ba", "2a", 0, 0, 0], ["Ru", "4i", 0.2116, 0, 0.694], ["O", "4i", 0.1668, 0, 0.4192], ["O", "4i", 0.3829, 0, 0.8185], ["O", "8j", 0.1443, 0.2507, 0.7803]], "relaxed_in": "r²SCAN", "starting_structure": "a calculated one from the Alexandria database"}, "ground_state": {"method": "r²SCAN", "program": "dft", "energy_above_hull_meV_per_atom": 100, "magnetic_order": "ferromagnetic", "kind_of_order_is_decided_in_this_method": false}, "notes_on_the_results": {"notes": ["Electrons at 300 K, from the DFT code's levels in HSE06, without spin–orbit coupling, which isn't set up here for magnets. The sums are on a k-mesh of 1,152 points, which is filled where there are carriers. HSE06's levels were found at 252 distinct points, and give a gap of 1.08 eV. Of the electrons, 63% lie in one valley at the zone-boundary point k = (1, 0, 0) and 37% in one valley at the zone-boundary point k = (0, 0, 0.5), 0.01 eV further from the gap.", "Over all their valleys, the conductivity mass is 1.46 mₑ along b, 3.42 at 28° from c and 16.0 at 28° from the normal to the bc plane, with a harmonic mean of 2.88. The density-of-states mass is 3.18 mₑ, and so the complexity factor is 1.2, which is that mass over the conductivity mass's harmonic mean in all three directions, both unrounded, to the power 3/2. Among the calculated states within 0.1 eV of the edge and the valleys within 0.2 eV, the next band of its spin lies at least 0.15 eV higher at the same wavevector.", "HSE06 can misplace one valley against another by 0.1 eV. The assured values, the least that are left with any one moved that far, though none beyond 0.2 eV is moved towards the edge, are 2.02 mₑ for the density-of-states mass and 0.6 for the complexity factor. With such a move either way, of the farther valleys too, or with none, the conductivity mass is estimated at 1.37 to 1.63 mₑ in whichever direction is then lightest, and 14.8 to 16.8 in the heaviest.", "The electrons' edge is of the majority spin. The density-of-states mass is that of one band with both spins which would hold as many carriers. The masses are averaged over any magnetic domains, with the moments held in their order, which a real crystal may have lost at 300 K.", "Holes at 300 K, from the DFT code's levels in HSE06, without spin–orbit coupling, which isn't set up here for magnets. The sums are on a k-mesh of 1,152 points, which is filled where there are carriers. HSE06's levels were found at 286 distinct points, and give a gap of 1.07 eV. The holes lie in two valleys near k = (0.53, 0, −0.56).", "Over all their valleys, the conductivity mass is 2.23 mₑ along b, 3.22 at 2° from c and 49.9 at 2° from the normal to the bc plane, with a harmonic mean of 3.86. The density-of-states mass is 4.58 mₑ, and so the complexity factor is 1.3, which is that mass over the conductivity mass's harmonic mean in all three directions, both unrounded, to the power 3/2. Among the calculated states within 0.1 eV of the edge, the next band of its spin lies at least 0.19 eV lower at the same wavevector.", "The holes' edge is of the majority spin. The density-of-states mass is that of one band with both spins which would hold as many carriers. The masses are averaged over any magnetic domains, with the moments held in their order, which a real crystal may have lost at 300 K.", "HSE06 can hold up moments and open a false gap in a compound of a 4d or 5d metal that is really a metal, as many ruthenates and molybdates are.", "Real carriers in bands so narrow often hop as small polarons, which are left out.", "The remaining notes are on the crystal's structure and ground state.", "The magnetic order is undecided, since the lowest states are too close to rank with confidence.", "The ground state leaves out spin–orbit coupling, which is strong on Ru, and can change or remove the moments, and with them the order and any gap."], "on_the_method": {"known_error": "We have no test on magnets or on bands so narrow, and in our tests on 15 crystals without moments and with gaps over 1 eV, HSE06's electron masses were typically 10% from the measured ones, while holes' are less sure."}}, "run_times": {"this_property": ["HSE06 single point with band energies, 40 runs (11 atoms, 100 k-points, spin-polarised): from 3.1 min (bands at 5 k-points) to 25 min (bands at 15 k-points) on 16 vCPUs, summing to 5.5 h."]}}